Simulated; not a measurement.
{"formula": "TlCuAlF6", "space_group": "C2", "property": "effective masses", "method": {"name": "r²SCAN without spin–orbit coupling or phonons, as the bare bands' conductivity masses, averaged over each edge's carriers at 300 K", "program": "The DFT code and BoltzTraP2 26.3.1"}, "notes": ["A carrier's mass is the harmonic mean over directions.", "The distance to the next band is the least at one k-point, among the states within 0.1 eV of the edge.", "A density-of-states mass is that of one band with both spins which would hold as many carriers.", "The moments are held in their order, which a real crystal may have lost at 300 K. Another order, even of nearly the same energy, can halve or double a heavy mass.", "Values are capped at 50 mₑ. A heavier mass is only rough, and the interpolation's noise can make it far too light.", "Coordinates of k are in the reciprocal axes of the conventional cell.", "The remaining notes are on the crystal's structure and ground state.", "r²SCAN can choose the wrong magnetic order, or give one to a crystal that really has none."], "caution": "Some of these results are doubtful; see the notes after them.", "structure": {"cell": {"a": 5.094, "b": 9.032, "c": 6.051, "beta": 90.47}, "sites": [["Tl", "2a", 0, 0, 0], ["Cu", "2b", 0, 0.3307, 0.5], ["Al", "2b", 0, 0.666, 0.5], ["F", "4c", 0.136, 0.5215, 0.3334], ["F", "4c", 0.1808, 0.8086, 0.3399], ["F", "4c", 0.2228, 0.1849, 0.3145]], "relaxed_in": "r²SCAN", "starting_structure": "a calculated one from the Alexandria database"}, "values": {"electron_mass_mₑ": 22, "electron_masses_by_direction_mₑ": {"at 7° from the normal to the bc plane": 11, "at 7° from c": 36, "along b": "over 50"}, "electron_density_of_states_mass_mₑ": 13, "effective_density_of_conduction_states_at_300_K_per_cm3": 1.1e+21, "conduction_bottom_at": "near k = (0.46, 0, −0.17)", "distance_to_the_next_conduction_band_of_its_spin_eV": 3.3, "distance_to_the_conduction_bottom_of_the_other_spin_eV": 3.34, "hole_mass_mₑ": 31, "hole_masses_by_direction_mₑ": {"along b": 20, "at 15° from [10−1]": 29, "at 5° from [101]": "over 50"}, "hole_density_of_states_mass_mₑ": 14, "effective_density_of_valence_states_at_300_K_per_cm3": 1.3e+21, "valence_top_at": "zone-boundary point k = (0, 0, 0.5)", "distance_to_the_next_valence_band_of_its_spin_eV": 0.69, "distance_to_the_valence_top_of_the_other_spin_eV": 0.64}, "ground_state": {"method": "r²SCAN", "program": "dft", "energy_above_hull_meV_per_atom": 43, "magnetic_order": "ferromagnetic", "kind_of_order_is_decided_in_this_method": false}, "notes_on_the_results": {"notes": ["Electrons, whose edge lies at a point near k = (0.46, 0, −0.17): 10.7 mₑ at 7° from the normal to the bc plane, 36.2 at 7° from c and 77 along b, with a harmonic mean of 22.3. Their density-of-states mass, that of one band with both spins which would hold as many carriers as all their valleys do, is 12.7 mₑ. At the edge's own wavevector, the next band of its spin lies 3.76 eV higher. Among the states within 0.1 eV of the edge, that vertical distance falls to about 3.30 eV. The other spin's edge lies about 3.34 eV higher.", "Holes, whose edge lies at the zone-boundary point k = (0, 0, 0.5): 20.3 mₑ along b, 29.2 at 15° from [10−1] and 83 at 5° from [101], with a harmonic mean of 31.4. Their density-of-states mass, that of one band with both spins which would hold as many carriers as all their valleys do, is 13.7 mₑ. At the edge's own wavevector, the next band of its spin lies 0.92 eV lower. Among the states within 0.1 eV of the edge, that vertical distance falls to about 0.69 eV. The other spin's edge lies about 0.64 eV lower.", "HSE06 puts the valence top near k = (0.25, 0.75, −0.17), so the holes' masses may differ from these.", "The gap of these bands, 1.13 eV, is well under HSE06's, 4.00, but HSE06 can overstate the gaps of such compounds, so either may be the nearer.", "The remaining notes are on the crystal's structure and ground state.", "The crystal's relaxation began in space group P312 with 9 atoms in the primitive cell, and didn't keep that symmetry.", "The magnetic order is undecided, since the lowest states are too close to rank with confidence.", "Without a U, the gap in r²SCAN of a compound with moments on an open d shell can be several times too narrow."], "on_the_method": {"known_error": "We have no test on magnets or on bands as narrow as its electrons' and holes', whose masses depend strongly on the functional, and whose real carriers often hop as small polarons."}}, "run_times": {"this_property": ["r²SCAN single point with band energies, 5 runs (9 atoms, 240 k-points, spin-polarised): from 19 s (bands at 1 k-point) to 50 s (bands at 320 k-points) on 16 vCPUs (Intel Xeon), summing to 2.6 min.", "BoltzTraP2, band interpolation and Boltzmann transport (9 atoms, 2 bands, 165 irreducible k-points): 3 s on 4 vCPUs (AMD EPYC).", "Together these used 42 vCPU-minutes."]}}